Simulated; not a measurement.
{"formula": "NiPd6Pt2", "space_group": "C2/m", "property": "plasma frequency and Fermi velocity", "method": {"name": "r²SCAN", "program": "The DFT code and BoltzTraP2 26.3.1", "known_error": "In our tests on 28 metals, its plasma frequencies missed the measured ones by 13% in the median and were mostly too high, most of all in the magnets Fe and FeSn, at 1.7 and 2.6 times the measured."}, "notes": ["BoltzTraP2 interpolated the bands from 9434 irreducible k-points. The sums over the Fermi surface are at 300 K, without spin–orbit coupling. The plasma frequency is Drude's, unscreened. All electrons are taken to have one mean free path λ, which isn't calculated. Correlations that make electrons heavier are left out.", "These are the figures of the magnetic order that is given, and can change much with that order.", "The remaining notes are on the crystal's structure and ground state.", "r²SCAN can give a metal moments that are too large, or that the real one lacks, and can choose the wrong order."], "structure": {"cell": {"a": 8.639, "b": 3.898, "c": 8.242, "beta": 108.14}, "sites": [["Ni", "2a", 0, 0, 0], ["Pd", "4i", 0.0039, 0, 0.6725], ["Pd", "4i", 0.3273, 0, 0.1072], ["Pd", "4i", 0.3413, 0, 0.7858], ["Pt", "4i", 0.333, 0, 0.4459]], "relaxed_in": "r²SCAN", "starting_structure": "a calculated one from the Alexandria database"}, "values": {"plasma_frequency_eV": 4.72, "rms_fermi_velocity_1e5_m_per_s": 3.22, "resistivity_times_mean_free_path_1e-16_ohm_m2": 9.23, "lowest_plasma_frequency_eV": 4.35, "highest_plasma_frequency_eV": 5.0, "resistivity_times_mean_free_path_along_best_axis_1e-16_ohm_m2": 8.61, "resistivity_times_mean_free_path_along_worst_axis_1e-16_ohm_m2": 10.6, "spin_polarisation_of_current_percent": 21}, "ground_state": {"method": "r²SCAN", "program": "dft", "energy_above_hull_meV_per_atom": 40, "magnetic_order": "ferromagnetic"}, "notes_on_the_results": {"notes": ["The plasma frequency is 5.00 eV at 7° from the normal to the ab plane, 4.77 along b and 4.35 at 7° from a, with a root mean square of 4.72.", "The resistivity times λ is 8.61 × 10⁻¹⁶ Ω m² at 7° from the normal to the ab plane, 8.72 along b and 10.6 at 7° from a, with a harmonic mean of 9.23.", "The mean plasma frequency is 3.67 eV for the majority spin and 2.96 eV for the minority spin, which add in squares. In these sums the two spins have 0.34 and 0.86 states per eV and atom, with root-mean-square velocities of 4.72 and 2.39 × 10⁵ m/s. With one relaxation time, the current's spin polarisation is 21%, in favour of the majority spin."]}, "run_times": {"this_property": ["r²SCAN single point with band energies, 43 runs (9 atoms, 784 k-points, spin-polarised): from 33 s (bands at 405 k-points) to 2.2 min (bands at 410 k-points) on 16 vCPUs, summing to 36 min.", "BoltzTraP2, band interpolation and Boltzmann transport, 3 runs (9 atoms, 21 bands): from 20 s (447 irreducible k-points) to 44 s (1,214 irreducible k-points) on 4 vCPUs (AMD EPYC), summing to 87 s.", "BoltzTraP2, band interpolation and Boltzmann transport, 2 runs (9 atoms, 21 bands): 65 s (3,989 irreducible k-points) and 5.1 min (9,434 irreducible k-points) on 32 vCPUs (Intel Xeon).", "Together these used 13 vCPU-hours."]}}